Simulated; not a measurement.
{"formula": "AgCd2GaSe4", "space_group": "Cm", "property": "electric field gradients and quadrupole couplings", "method": {"name": "r²SCAN+rVV10", "program": "dft", "known_error": "In our tests on 74 crystals, 83 quadrupole couplings of various elements lay typically 10% from the measured ones, and within 25% four times in five, though small ones can be far off."}, "notes": ["The gradients are for atoms at rest. Vzz is the tensor's principal value of largest size. A coupling is the size of eQVzz/h, for the isotope's tabulated quadrupole moment Q (Stone, IAEA, INDC(NDS)-0833, 2021). A site's number counts its element's sites in the structure's order.", "The remaining notes are on the crystal's structure and ground state.", "r²SCAN+rVV10 puts Cu's and Ag's filled d levels too high, so such a compound's gap is typically 0.6 to 1.1 eV too narrow, and can close."], "caution": "Some of these results are doubtful; see the notes after them.", "structure": {"cell": {"a": 15.322, "b": 4.169, "c": 7.362, "beta": 115.85}, "sites": [["Ag", "2a", 0, 0, 0], ["Cd", "2a", 0.2301, 0, 0.8917], ["Cd", "2a", 0.7533, 0, 0.4414], ["Ga", "2a", 0.4923, 0, 0.4619], ["Se", "2a", 0.0377, 0, 0.6782], ["Se", "2a", 0.3154, 0, 0.3036], ["Se", "2a", 0.5635, 0, 0.2344], ["Se", "2a", 0.8103, 0, 0.8243]], "relaxed_in": "r²SCAN+rVV10", "starting_structure": "a calculated one from the Materials Project"}, "values": {"sites": {"Ag": {"Vzz_1e21_V_per_m2": 4.41, "asymmetry": 0.67}, "Cd1": {"Vzz_1e21_V_per_m2": 6.65, "asymmetry": 0.9}, "Cd2": {"Vzz_1e21_V_per_m2": -5.79, "asymmetry": 0.63}, "Ga": {"Vzz_1e21_V_per_m2": -5.55, "asymmetry": 0.07, "Vzz_axis": "at 19° to its shortest bond (to Se)", "isotope": "69Ga", "quadrupole_coupling_size_MHz": 23.0, "highest_NQR_line_MHz": 11.5}, "Se1": {"Vzz_1e21_V_per_m2": -19.7, "asymmetry": 0.67}, "Se2": {"Vzz_1e21_V_per_m2": 16.0, "asymmetry": 0.12}, "Se3": {"Vzz_1e21_V_per_m2": 20.6, "asymmetry": 0.56}, "Se4": {"Vzz_1e21_V_per_m2": 3.3, "asymmetry": 0.77}}}, "ground_state": {"method": "r²SCAN+rVV10", "program": "dft", "energy_above_hull_meV_per_atom": 50, "magnetic_order": "none"}, "notes_on_the_results": {"notes": ["By Löwdin's projections, Ga's p orbital along the axis of Vzz holds 0.58 electrons, and the two across it 0.54 each on average. These counts move charge from anions to cations, so they compare only between sites with like neighbours, and to about 0.03 electron. In our tests an imbalance of under 0.2 electron followed the gradient poorly.", "Where the asymmetry is near 1, Vzz's sign and axis say little.", "The remaining notes are on the crystal's structure and ground state.", "Another structure of this formula, one from Alexandria in space group I-42m, lies 48 meV per atom below the crystal."]}, "run_times": {"this_property": ["r²SCAN+rVV10 single point with electric field gradients (8 atoms, 200 k-points): 41 s on 4 vCPUs (AMD EPYC).", "r²SCAN+rVV10 single point (8 atoms, 200 k-points): 63 s on 4 vCPUs (AMD EPYC).", "Together these used 6.9 vCPU-minutes."]}}